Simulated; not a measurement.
{"formula": "MgCdTe2", "space_group": "Amm2", "property": "electric field gradients and quadrupole couplings", "method": {"name": "r²SCAN+rVV10", "program": "dft", "known_error": "In our tests on 74 crystals, 83 quadrupole couplings of various elements lay typically 10% from the measured ones, and within 25% four times in five, though small ones can be far off."}, "notes": ["The gradients are for atoms at rest. Vzz is the tensor's principal value of largest size. A coupling is the size of eQVzz/h, for the isotope's tabulated quadrupole moment Q (Stone, IAEA, INDC(NDS)-0833, 2021). A site's number counts its element's sites in the structure's order.", "Spin–orbit coupling is left out, which can move the gradients at and beside Te. In our tests it moved some heavy elements' by next to nothing, and Bi's in Bi₂Se₃ by over half.", "The remaining notes are on the crystal's structure and ground state.", "The gap in r²SCAN+rVV10 is typically 20 to 30% too narrow, by our tests.", "With spin–orbit coupling a gap in r²SCAN+rVV10 is usually too narrow, so it needn't be nearer the real one than the gap without."], "caution": "Some of these results are doubtful; see the notes after them.", "values": {"sites": {"Mg1": {"Vzz_1e21_V_per_m2": 0.38, "asymmetry": 0.67, "Vzz_axis": "along b", "isotope": "25Mg", "quadrupole_coupling_size_MHz": 1.85, "highest_NQR_line_MHz": 0.517}, "Mg2": {"Vzz_1e21_V_per_m2": -0.103, "asymmetry": 0.24, "Vzz_axis": "along a", "isotope": "25Mg", "quadrupole_coupling_size_MHz": 0.497, "highest_NQR_line_MHz": 0.147}, "Cd": {"Vzz_1e21_V_per_m2": 1.97, "asymmetry": 0.17}, "Te1": {"Vzz_1e21_V_per_m2": 9.23, "asymmetry": 0.94}, "Te2": {"Vzz_1e21_V_per_m2": 10.1, "asymmetry": 0.85}, "Te3": {"Vzz_1e21_V_per_m2": -11.8, "asymmetry": 0.92}}}, "structure": {"cell": {"a": 4.646, "b": 9.172, "c": 12.755}, "sites": [["Mg", "2a", 0, 0, 0], ["Mg", "2a", 0, 0, 0.2619], ["Cd", "4e", 0.5, 0.246, 0.5106], ["Te", "2b", 0.5, 0, 0.3804], ["Te", "2b", 0.5, 0, 0.8739], ["Te", "4d", 0, 0.2512, 0.1382]], "relaxed_in": "r²SCAN+rVV10", "starting_structure": "a calculated one from the Alexandria database"}, "ground_state": {"method": "r²SCAN+rVV10", "program": "dft", "energy_above_hull_meV_per_atom": 71, "magnetic_order": "none"}, "notes_on_the_results": {"notes": ["Where the asymmetry is near 1, Vzz's sign and axis say little.", "The remaining notes are on the crystal's structure and ground state.", "Another structure of this formula, one from the Materials Project in space group R3m, lies 68 meV per atom below the crystal."]}, "run_times": {"this_property": ["r²SCAN+rVV10 single point with electric field gradients (8 atoms, 128 k-points): 13 s on 4 vCPUs (AMD EPYC)."]}}